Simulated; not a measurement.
{"formula": "CaAg6F12", "space_group": "P1", "property": "phonon spectrum", "method": {"name": "harmonic phonons by finite displacements in r²SCAN", "program": "The DFT code for the forces and phonopy 4.13 for the interpolation, with our own scripts for the force constants and sums", "known_error": "In our tests of r²SCAN on magnetic insulators, mostly with a U, the highest optical frequency at Γ, without any longitudinal shift, was typically 1% from the measured one and at worst 35% (17 crystals), and the entropy, which lacks the spins' part, up to 22% too low (4)."}, "notes": ["The force constants are from frozen waves at 8 distinct wavevectors, on a superlattice that is at least 12 Å across. The softest waves were calculated again with more k-points.", "The sums over the modes are given whether or not the crystal survives to each temperature, and leave out anharmonicity, thermal expansion and the spins' part.", "The forces are those of its calculated ferrimagnetic order at 0 K.", "An instability between the calculated wavevectors could be missed, as could a weak one to a uniform strain.", "The Debye temperature is that of a Debye spectrum with the same mean frequency, and can lie far from the usual one, which rests on the sound waves.", "The dispersion's lines are in the reciprocal axes of the conventional cell, and run from Γ up to the wave that doubles the primitive cell. A point with * is interpolated, which is least sure for the lowest branches, and can make a real mode imaginary. Without the LO–TO splitting, its longitudinal modes may be too low at ζ = 0, and any interpolated point is less sure.", "Wavevectors q are in the reciprocal axes of the conventional cell.", "The remaining notes are on the crystal's structure and ground state.", "The crystal's structure is within 0.1 Å of space group P-1.", "r²SCAN can choose the wrong magnetic order, or give one to a crystal that really has none."], "caution": "Some of these results are doubtful; see the notes after them.", "structure": {"cell": {"a": 6.473, "b": 6.714, "c": 7.047, "alpha": 99.91, "beta": 99.01, "gamma": 103.01}, "sites": [["Ag", "1a", 0, 0, 0], ["Ag", "1a", 0.0827, 0.2409, 0.5606], ["Ag", "1a", 0.304, 0.5754, 0.0847], ["Ag", "1a", 0.5128, 0.1166, 0.2874], ["Ag", "1a", 0.7304, 0.4552, 0.811], ["Ag", "1a", 0.8181, 0.6992, 0.3748], ["Ca", "1a", 0.4081, 0.8475, 0.6866], ["F", "1a", 0.042, 0.7168, 0.0815], ["F", "1a", 0.0814, 0.9017, 0.5936], ["F", "1a", 0.2191, 0.2081, 0.2596], ["F", "1a", 0.299, 0.5397, 0.78], ["F", "1a", 0.4041, 0.6829, 0.3874], ["F", "1a", 0.415, 0.0167, 0.9838], ["F", "1a", 0.52, 0.1529, 0.592], ["F", "1a", 0.6007, 0.4914, 0.1129], ["F", "1a", 0.737, 0.799, 0.7822], ["F", "1a", 0.7868, 0.9888, 0.2921], ["F", "1a", 0.8487, 0.4387, 0.4873], ["F", "1a", 0.9696, 0.2631, 0.8943]], "relaxed_in": "r²SCAN", "starting_structure": "a calculated one from the Alexandria database"}, "values": {"has_imaginary_modes": null, "highest_frequency_cm-1": 493, "optical_frequencies_at_gamma_cm-1": [37, 39, 47, 52, 64, 66, 67, 75, 78, 79, 82, 84, 92, 92, 101, 102, 110, 114, 121, 125, 136, 139, 142, 145, 149, 159, 163, 171, 174, 188, 202, 205, 218, 240, 248, 252, 258, 280, 284, 298, 304, 314, 326, 330, 360, 365, 368, 378, 378, 390, 402, 417, 456, 472], "frequencies_at_zone_boundary_cm-1": {"q = (0, 1/2, 0)": [15, 16, 34, 40, 43, 46, 52, 60, 68, 70, 73, 78, 82, 83, 92, 93, 98, 98, 100, 109, 111, 119, 128, 135, 142, 143, 149, 157, 158, 165, 168, 191, 194, 195, 205, 212, 236, 243, 253, 263, 278, 283, 299, 305, 311, 329, 332, 359, 361, 363, 374, 387, 394, 415, 429, 458, 473], "q = (1/2, 1/2, 1/2)": [19, 31, 34, 46, 53, 57, 58, 63, 66, 69, 70, 77, 80, 88, 90, 91, 95, 103, 104, 111, 115, 119, 132, 140, 142, 144, 149, 155, 158, 164, 171, 178, 186, 201, 202, 220, 237, 244, 253, 259, 260, 284, 298, 305, 310, 323, 334, 356, 360, 373, 382, 385, 389, 412, 428, 460, 486], "q = (1/2, 0, 1/2)": [24, 29, 38, 43, 49, 50, 55, 66, 69, 71, 72, 76, 79, 82, 89, 93, 100, 100, 104, 112, 123, 125, 127, 134, 139, 144, 146, 153, 157, 160, 167, 171, 192, 194, 204, 220, 239, 249, 254, 261, 264, 290, 297, 307, 315, 318, 329, 360, 366, 374, 381, 384, 389, 405, 418, 459, 488], "q = (0, 0, 1/2)": [26, 35, 40, 42, 48, 51, 59, 61, 68, 70, 72, 75, 82, 83, 85, 89, 97, 101, 104, 106, 110, 114, 124, 133, 140, 145, 145, 150, 158, 164, 167, 189, 190, 202, 213, 217, 239, 247, 250, 260, 268, 282, 300, 304, 318, 322, 336, 358, 363, 372, 378, 380, 388, 403, 417, 458, 493], "q = (0, 1/2, 1/2)": [32, 37, 40, 48, 52, 53, 57, 62, 65, 69, 72, 73, 80, 84, 88, 92, 94, 96, 99, 106, 108, 116, 124, 131, 140, 149, 153, 156, 167, 172, 174, 181, 197, 205, 210, 212, 230, 240, 247, 260, 274, 283, 300, 305, 308, 324, 334, 355, 361, 367, 372, 383, 390, 414, 429, 461, 486], "q = (1/2, 0, 0)": [33, 35, 36, 37, 45, 46, 53, 62, 68, 70, 73, 76, 80, 83, 90, 96, 98, 103, 105, 115, 119, 124, 128, 133, 134, 138, 147, 152, 155, 164, 167, 172, 176, 201, 204, 218, 237, 248, 256, 261, 272, 283, 302, 311, 317, 326, 329, 359, 365, 370, 381, 391, 396, 404, 420, 458, 472], "q = (1/2, 1/2, 0)": [33, 35, 39, 46, 48, 52, 55, 58, 59, 64, 70, 80, 81, 85, 89, 91, 95, 97, 105, 112, 122, 122, 126, 134, 135, 145, 153, 154, 159, 167, 171, 177, 187, 191, 197, 216, 234, 242, 260, 267, 275, 284, 300, 306, 314, 326, 328, 355, 363, 371, 381, 386, 394, 412, 427, 457, 472]}, "dispersion_cm-1": {"(ζ, 0, 0)": {"ζ = 0": [0, 0, 0, 37, 39, 47, 52, 64, 66, 67, 75, 78, 79, 82, 84, 92, 93, 101, 102, 110, 114, 121, 125, 136, 139, 142, 145, 149, 159, 163, 171, 174, 188, 201, 205, 218, 240, 248, 252, 258, 280, 284, 298, 304, 314, 326, 330, 360, 365, 368, 378, 378, 390, 402, 417, 456, 472], "ζ = 1/4*": [18, 20, 31, 40, 44, 52, 54, 60, 67, 68, 70, 75, 79, 84, 89, 93, 97, 103, 105, 111, 118, 121, 124, 131, 138, 140, 143, 152, 160, 164, 168, 175, 181, 200, 205, 218, 238, 247, 255, 259, 271, 288, 302, 306, 313, 326, 332, 359, 366, 369, 379, 388, 391, 403, 418, 457, 472], "ζ = 1/2": [33, 35, 36, 37, 45, 46, 53, 62, 68, 70, 73, 76, 80, 83, 90, 96, 98, 103, 105, 115, 119, 124, 128, 133, 134, 138, 147, 152, 155, 164, 167, 172, 176, 201, 204, 218, 237, 248, 256, 261, 272, 283, 302, 311, 317, 326, 329, 359, 365, 370, 381, 391, 396, 404, 420, 458, 472]}, "(0, ζ, 0)": {"ζ = 0": [0, 0, 0, 37, 39, 47, 52, 64, 66, 67, 75, 78, 79, 82, 84, 92, 93, 101, 102, 110, 114, 121, 125, 136, 139, 142, 145, 149, 159, 163, 171, 174, 188, 201, 205, 218, 240, 248, 252, 258, 280, 284, 298, 304, 314, 326, 330, 360, 365, 368, 378, 378, 390, 402, 417, 456, 472], "ζ = 1/4*": [11, 16, 32, 35, 46, 51, 57, 60, 61, 68, 74, 75, 79, 81, 83, 91, 95, 99, 107, 110, 114, 120, 128, 135, 140, 143, 146, 150, 160, 164, 173, 179, 192, 199, 205, 214, 238, 246, 253, 259, 278, 286, 299, 304, 312, 326, 332, 359, 361, 367, 375, 382, 392, 409, 423, 457, 472], "ζ = 1/2": [15, 16, 34, 40, 43, 46, 52, 60, 68, 70, 73, 78, 82, 83, 92, 93, 98, 98, 100, 109, 111, 119, 128, 135, 142, 143, 149, 157, 158, 165, 168, 191, 194, 195, 205, 212, 236, 243, 253, 263, 278, 283, 299, 305, 311, 329, 332, 359, 361, 363, 374, 387, 394, 415, 429, 458, 473]}, "(0, 0, ζ)": {"ζ = 0": [0, 0, 0, 37, 39, 47, 52, 64, 66, 67, 75, 78, 79, 82, 84, 92, 93, 101, 102, 110, 114, 121, 125, 136, 139, 142, 145, 149, 159, 163, 171, 174, 188, 201, 205, 218, 240, 248, 252, 258, 280, 284, 298, 304, 314, 326, 330, 360, 365, 368, 378, 378, 390, 402, 417, 456, 472], "ζ = 1/4*": [14, 23, 37, 42, 47, 49, 54, 58, 67, 71, 73, 76, 81, 86, 87, 89, 93, 96, 105, 111, 113, 116, 123, 130, 138, 142, 146, 149, 160, 164, 168, 178, 190, 204, 209, 220, 240, 248, 253, 259, 272, 282, 298, 307, 314, 324, 333, 358, 365, 370, 376, 380, 389, 402, 417, 457, 483], "ζ = 1/2": [26, 35, 40, 42, 48, 51, 59, 61, 68, 70, 72, 75, 82, 83, 85, 89, 97, 101, 104, 106, 110, 114, 124, 133, 140, 145, 145, 150, 158, 164, 167, 189, 190, 202, 213, 217, 239, 247, 250, 260, 268, 282, 300, 304, 318, 322, 336, 358, 363, 372, 378, 380, 388, 403, 417, 458, 493]}}, "density_of_states": {"bin_width_cm-1": 25, "percent_of_modes": [1, 7, 11, 10, 8, 9, 8, 4, 4, 4, 5, 3, 5, 2, 5, 5, 3, 1, 2, 1]}, "mean_frequency_cm-1": 194, "mean_frequency_by_element_cm-1": {"Ag": 119, "Ca": 235, "F": 229}, "debye_temperature_of_the_mean_frequency_K": 373, "widest_gap_cm-1": 27, "branch_groups": [{"branches": 36, "range_cm-1": [0, 222], "kinetic_energy_percent": {"F": 52, "Ag": 44}}, {"branches": 11, "range_cm-1": [230, 336], "kinetic_energy_percent": {"F": 80, "Ca": 12}}, {"branches": 8, "range_cm-1": [353, 429], "kinetic_energy_percent": {"F": 84, "Ag": 14}}, {"branches": 1, "range_cm-1": [456, 461], "kinetic_energy_percent": {"F": 82, "Ca": 11}}, {"branches": 1, "range_cm-1": [472, 493], "kinetic_energy_percent": {"F": 91}}], "zero_point_energy_meV_per_atom": 36.2, "vibrational_free_energy_meV_per_atom": {"50 K": 35, "100 K": 30, "200 K": 10, "298 K": -20, "600 K": -156, "1000 K": -393}, "vibrational_entropy_J_per_K_mol_atoms": {"50 K": 5.4, "100 K": 13.1, "200 K": 25.4, "298 K": 34.0, "600 K": 50.6, "1000 K": 63.1}, "isochoric_heat_capacity_J_per_K_mol_atoms": {"50 K": 8.1, "100 K": 14.5, "200 K": 20.5, "298 K": 22.7, "600 K": 24.3, "1000 K": 24.7}, "isochoric_specific_heat_at_298_K_J_per_g_K": 0.47, "mean_on_site_force_constant_N_per_m": {"Ag": 150, "Ca": 154, "F": 76}, "rms_displacement_along_one_axis_at_298_K_Å": null, "rms_displacement_along_one_axis_at_0_K_Å": null, "rms_displacement_by_axis_at_298_K_Å": null}, "ground_state": {"method": "r²SCAN", "program": "dft", "energy_above_hull_meV_per_atom": 44, "magnetic_order": "ferrimagnetic"}, "notes_on_the_results": {"notes": ["With so small a gap the electrons are smeared by 0.15 eV, as a metal's are, which can put some of them across it.", "The band gap in r²SCAN is too small for Born charges, so the LO–TO splitting is left out near Γ, and the top of each band of modes may be too low. So may the highest frequency, and any gap between the bands may be too wide or not be real.", "The zone's boundary is listed only where a wave doubles the cell. The softest mode there has 60% of its kinetic energy on Ag and 39% on F. F moves furthest.", "A mode at Γ or on the zone's boundary is too soft, beside the calculation's noise, to be sure of its frequency or that it's real, so the displacements are unsettled and may be far off, and the sums at 50 to 200 K are less sure than the rest.", "The remaining notes are on the crystal's structure and ground state.", "The crystal's relaxation moved far from the starting structure.", "The crystal's relaxation began in space group R-3 with 19 atoms in the primitive cell, and didn't keep that symmetry.", "Without a U, the gap in r²SCAN of a compound with moments on an open d shell can be several times too narrow."]}, "run_times": {"this_property": ["r²SCAN single point, 857 runs (spin-polarised): from 28 s (19 atoms, 144 k-points) to 7.2 min (38 atoms, 192 k-points) on 16 vCPUs, summing to 40 h.", "phonopy, phonon spectrum and thermal properties from given force constants (19 atoms): 3 s on 4 vCPUs (AMD EPYC).", "phonopy, phonon density of states from given force constants (19 atoms): 2 s on 4 vCPUs (AMD EPYC).", "phonopy, phonon dispersion from given force constants (19 atoms): 2 s on 4 vCPUs (AMD EPYC).", "Together these used 647 vCPU-hours."]}}